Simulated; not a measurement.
{"formula": "V2RuC", "space_group": "R-3m", "property": "orbital make-up of the electronic states", "method": {"name": "r²SCAN, with Löwdin's projections of the states", "program": "our DFT code", "known_error": "In our tests on 61 crystals, our DFT code and VASP agreed within 0.05 eV on a centre and 1 point on a share nine times in ten, but another choice of orbitals often changes a share by 10 to 60% of itself, and typically moves a centre by 0.1 eV, or by 0.3 for an early metal's d and 0.7 for a metal's p."}, "notes": ["Our DFT code projects the states on free atoms' orbitals, made orthogonal by Löwdin's method, and our own script averages over energy, so counts and shares are approximate.", "A shell's centre is the mean energy of the middle 80% of its filled states, over all its element's atoms, and its marks are the means around their 10% and 90% points. Its count includes its share of the bonds, so a formally empty shell has one too.", "Energies are from the Fermi level, and states are counted down to −12 eV, or −17 for V 3d and C 2p. A shell may have gaps between its marks, so its centre is a mean and needn't be a level. Weight in a distant band can pull a mark far out, and the centre too.", "Densities of states are of both spins, and are converged to about 5%, except beside narrow peaks and in dips. Those at the Fermi level are averaged over about 0.1 eV, so beside a steep edge they take in its tail.", "The rest of the states lies in shells that aren't named, such as most elements' outer s, or in no orbital, as between the atoms. Most metals' empty p shells aren't projected on, so their neighbours' counts and shares take in part of that weight."], "values": {"filled_shells": {"V 3d": {"electrons_per_atom": 3.8, "centre_eV": -2.88, "lower_mark_eV": -6.5, "upper_mark_eV": -0.5}, "Ru 4d": {"electrons_per_atom": 7.3, "centre_eV": -2.73, "lower_mark_eV": -4.5, "upper_mark_eV": -0.9}, "C 2p": {"electrons_per_atom": 3.3, "centre_eV": -4.8, "lower_mark_eV": -6.4, "upper_mark_eV": -2.9}}, "states_at_the_fermi_level_per_eV_per_atom": 0.69, "mean_states_per_eV_per_atom_in_ranges_from_the_fermi_level": {"−1.5 to 0 eV": 0.73, "−0.3 to 0 eV": 0.64, "0 to 0.3 eV": 0.74, "0 to 1.5 eV": 0.94}, "shares_at_the_fermi_level_percent": {"V 3d": 62, "Ru 4d": 28, "C 2p": 2, "the rest": 8}, "states_at_the_fermi_level_per_eV_per_atom_of_its_element": {"V 3d": 0.86, "Ru 4d": 0.76, "C 2p": 0.059}}, "structure": {"cell": {"a": 2.84, "c": 19.413}, "sites": [["V", "6c", 0, 0, 0.2259], ["Ru", "3a", 0, 0, 0], ["C", "3b", 0, 0, 0.5]], "relaxed_in": "r²SCAN", "starting_structure": "a calculated one from the Alexandria database"}, "ground_state": {"method": "r²SCAN", "program": "our DFT code", "energy_above_hull_meV_per_atom": 50, "magnetic_order": "none"}, "notes_on_the_results": {"notes": ["Within 1.5 eV of the Fermi level the density of states, per eV and atom and averaged over about 0.1 eV, is highest (1.43) at +1.35 eV. Within 1.5 eV of the Fermi level it is lowest (0.38) at −0.70 eV."]}, "run_times": {"this_property": ["Our DFT code, r²SCAN single point with density of states (4 atoms, 14×14×14 k-mesh, 27×27×27 k-mesh for the density of states): 12 s on 16 vCPUs (AMD EPYC)."]}}